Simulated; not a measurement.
{"film": "amorphous In–Ga–Zn oxide (In:Ga:Zn = 5:1:3)", "defect": "one Cl in place of an O", "series": "Cl atoms in place of O in amorphous In–Ga–Zn oxide (In:Ga:Zn = 5:1:3), from site to site", "method": "Plane-wave PAW DFT in our DFT code, at the one k-point (¼, ¼, ¼) and at the film's own fixed lattice. r²SCAN found the structures, with the middle of a smooth cutoff at 330 eV in the searches and then at 540 eV. HSE06, DD-PBE0 and HISS are single points at those structures, at 510 eV. DD-PBE0 has 1/ε∞ = 0.255 of exact exchange, by the film's calculated ε∞, and HISS is a double range-separated hybrid. An even number of electrons was relaxed without spin, and then tested for a lower magnetic state in r²SCAN, but not in the hybrids. \"HSE06, relaxed\" is no single point, but has each structure converged again in HSE06. At each charge DFT relaxed starting structures about the site. Where a first round of those gave a form of the wanted sort, with an even number of electrons, a learned potential proposed more. The lowest form of that sort was taken, which needn't be the lowest in the cell. Where hops were searched, it then settled, step by step, into any lower minimum that it reaches with its charge kept, either over less than 0.2 eV or, if that minimum is no hop away, by a way no higher than its lowest hop. The film wasn't annealed about it. At +1 it's the ion Cl⁻ at the chosen O's site, or within 2.5 Å of it. At −1, r²SCAN searched for a form that traps two further electrons on metals, of which one lies within 4.2 Å of that site or of the ion. Where there is none, or the level (+1/−1) lies over the conduction edge, it's a shallow donor as far as this search shows, and any such trap is at most metastable. Its starts had the ion at or beside its site, so that form and level are for an ion that has had no time to diffuse away. Parting into a neutral vacancy and a distant ion is often lower, and is estimated apart, where both were calculated. That adds the vacancy's formation energy to that of the added ion that is its cell's lowest in r²SCAN, with no interaction or barrier. Charge 0 wasn't searched, since all three traps of one electron that we tested gave it to the band in a larger cell. A formation energy has the Fermi level at the same method's conduction edge, counts Cl from ½Cl₂ and O from ½O₂ at rest, and has Kumagai and Oba's correction for a charge's images. A level (q/q′) is the Fermi level at which those charges' lowest forms tie. Unless they say otherwise, levels are counted from the same method's conduction edge in the perfect cell, with its atoms at rest, so a positive one is in the band. The valence edge is that cell's highest filled level, and a level under it means that the holes would rather be in the band. Two charges' forms may lie at different places, and what is calculated from both then includes the energy of that move. The edges are from a 2×2×2 mesh through Γ. Electrons that spread over more than a quarter of the atoms are the band's, and give no value. Atoms' charges and spins, lengths and harmonic wavenumbers are r²SCAN's, the last with all but the defect's own atoms held. A free energy adds the ideal gases, those atoms' modes and an O₂'s spin states, less the chosen O's three modes for each O of the film that those atoms include or replace, and no other change in the film's vibrations or edges. To see whether the glass itself had relaxed, each of r²SCAN's forms was undone and relaxed, which can miss a gain. A form one hop away wasn't, and may include one. It's the end of a hop that was recorded, and others may end lower. In, Ga and Zn count as bonded to O, F or N within 2.65, 2.35 and 2.5 Å, and to Cl within 0.35 more. Two anions are bonded within 2.1 Å, or 2.3 with Cl. A metal's count of O leaves out an added O₂. Its bond to O is broken or made if it passes that length by 0.15 Å on both sides. Coordinates are in Å from the middle of the defect's anions, or from the O that has most of a lone hole, as are a form's distances to the chosen site and to other forms. The film's change leaves out any atom that is added or taken out, with its bonds.", "film's_making": "The film is modelled by 6 cubic, periodic and stoichiometric cells of 168 atoms, with no surface and no hydrogen of their own. A learned potential cooled each from a melt, at 10 K/ps from 1,900 to 700 K, at no pressure. 2 more of this film's cells were dropped for beginning to crystallise. r²SCAN relaxed the cells to zero pressure, though a cube keeps a shear stress of about 1 GPa, and aged them: it put a vacancy (neutral, and +2) or a proton at each O, or a hydride beside each metal atom, relaxed, undid that and relaxed again, and kept any form that was over 0.04 eV lower with no O–O or metal–metal bond. A wider search can still find lower ones. A sputtered or ALD film isn't made so, and its structure may differ.", "known_errors": "At 30 sites of ten such defects in three compositions, r²SCAN's search was repeated with up to twice the starts and other random shakes. Of their 55 forms, 51 kept their energy within 0.05 eV. The other four differed by 0.3 to 0.5 eV (20 to 35% of r²SCAN's mean gap), two each way, so a search can miss a lower form. The two that fell were among the five traps beside F or Cl, so the level (+1/−1) may well be too high, there by 0.15 eV. In cells four times as large, relaxed again in r²SCAN at the lower cutoff and with no new search, 55 formation energies moved by 0.13 eV, and 39 levels by 0.12 (root mean squares; both about 9% of that gap). Those of charged added O, of two holes and of two trapped electrons moved by up to 0.5. At the same structures, 16 r²SCAN levels differed in VASP by 0.04 eV, and 47 formation energies by 0.08 (root mean squares; 3 and 6% of that gap). At 15 sites this defect's formation energy at +1 was higher there, by 0.13 eV (9%) on average, for a reason that we haven't traced. From each method's conduction edge, 27 two-electron levels of added O, and of N, F or Cl in an O's place, lay on average 0.60 eV higher in r²SCAN than in the RPA with G₀W₀'s edge, and 0.42 higher in HSE06 (20 and 14% of G₀W₀'s gap). DD-PBE0's and HISS's differed from the RPA's by 2 and 4% of it (root mean squares).", "lab_check": "No energy or level of this defect in an amorphous film was compared with a measurement, so those and their trends with composition are unchecked. In crystals, the enthalpies of making ZnCl₂, GaCl₃ and InCl₃ from their metals' oxides and Cl₂, with O₂ given off, were compared with measured ones, at 298 K and with r²SCAN's harmonic modes. HSE06's were 0.06 eV off for each Cl (a root mean square; 25% of these small enthalpies), within our bar of 0.2 eV, r²SCAN's 28%, DD-PBE0's 24% and HISS's 9%. HSE06's changes between metals were off by 12% of the measured changes, within our bar of 50%. None has dispersion, which would lower these open crystals, so errors may cancel there. HSE06's gap of amorphous InGaZnO₄ is 21% under measured ones, and DD-PBE0's and HISS's are 8 to 9% over.", "cell": {"atoms": "In40 Ga8 Zn24 O96", "side_Å": 12.89, "film's_density_g/cm³": 6.31}, "site": "cell 6, site 143 (In2Zn2), an O that was chosen at random, apart from its cell's others", "that_O_in_the_perfect_film": {"its_metals_(and_how_many_O_each_has)": "Zn at 1.99 Å (4 O), In at 2.08 Å (5 O), Zn at 2.12 Å (5 O), In at 2.19 Å (5 O)", "Bader_charge_e": -1.27, "electron's_potential_energy_over_the_mean_at_O_eV": -0.25, "atoms_within_3.5_Å_of_it_xyz": "O 0.00 0.00 0.00; Zn -0.17 -0.33 -1.96; In -0.02 1.76 1.10; Zn -2.06 -0.51 0.13; In 0.69 -1.65 1.28; O -1.44 -1.59 1.68; O -1.59 -1.75 -1.71; O -2.68 1.38 0.18; O 2.95 -0.79 -0.59; O 0.80 -3.05 -0.29; O -0.70 1.32 -2.81; O -1.17 1.11 2.80; O 1.25 -1.63 -2.58; O 1.51 1.67 2.51; O 0.71 3.31 -0.30"}, "cell's_gap_eV": {"r²SCAN": 1.07, "HSE06": 2.14, "DD-PBE0": 2.88, "HISS": 3.07, "HSE06, relaxed": 2.16}, "calculated_static_permittivity_in_the_correction": 14.3, "charges": [{"charge": "+1", "starting_structures": "35", "it_is": "a chloride ion", "its_anions": [{"atom": "Cl", "its_metals_(and_how_many_O_each_has)": "In at 2.44 Å (4 O), Zn at 2.47 Å (4 O), In at 2.81 Å (5 O)", "Bader_charge_e": -0.62}], "from_the_chosen_site_Å": 0.49, "film's_change": {"furthest_move": "Zn by 1.65 Å", "move_over_0.5_Å": "1 Zn, 3 O and 1 In", "bonds_broken": "2 In–O and 2 Zn–O", "bonds_made": "3 In–O and 3 Zn–O"}, "atoms_within_3.5_Å_xyz": "Cl 0.00 0.00 0.00; In -0.26 1.85 1.58; Zn -2.37 -0.63 0.33; In 0.35 -1.94 2.01; O 2.77 -0.92 -0.23; O -1.75 -1.54 1.97; O -1.98 -1.85 -1.47; O 1.07 -1.97 -2.22; O 0.46 -3.12 0.22; O -1.22 1.39 -2.64; O 0.40 3.20 0.06; O -2.95 1.26 0.48; Zn -1.56 -0.58 -2.84; In 2.61 0.03 -2.04; Zn -0.60 2.93 -1.62", "its_own_atoms'_wavenumbers_cm⁻¹": [278, 205, 154], "formation_energy_eV": {"r²SCAN": 0.87, "HSE06": 1.07, "DD-PBE0": 1.38, "HISS": 1.45, "HSE06, relaxed": 1.11}, "of_which_the_images'_correction_in_r²SCAN_eV": 0.09, "to_add_for_a_free_energy_eV": {"against": "1 bar of Cl₂ and 0.2 bar of O₂"}}, {"charge": "−1", "starting_structures": "49, of which 38 shared their charge with a band, or had no bond to hold it", "it_is": "a chloride ion, with two electrons trapped near it", "its_anions": [{"atom": "Cl", "its_metals_(and_how_many_O_each_has)": "In at 2.45 Å (5 O), Zn at 2.52 Å (4 O), In at 2.77 Å (5 O)", "Bader_charge_e": -0.64}], "trapped_electrons": {"of_the_highest_filled_level": "In with 3 O has 28% (and gains 0.88 e), In with 4 O has 9% (and gains 0.24 e)", "closest_of_those_metals": "In–In at 3.27 Å, against 3.85 in the perfect film"}, "from_the_chosen_site_Å": 0.56, "film's_change": {"furthest_move": "O by 2.69 Å", "move_over_0.5_Å": "4 O, 6 Zn and 1 In", "bonds_broken": "3 In–O and 6 Zn–O", "bonds_made": "2 In–O, 1 Ga–O and 9 Zn–O"}, "atoms_within_3.5_Å_xyz": "Cl 0.00 0.00 0.00; In -0.45 1.90 1.48; Zn -2.44 -0.52 0.33; In 0.17 -1.94 1.97; O 2.67 -0.90 -0.28; O 0.97 -1.83 -2.21; O -2.05 -1.71 -1.44; O -1.84 -1.34 2.03; O -2.67 1.42 0.43; O 0.38 -3.14 0.24; O 0.60 3.17 0.08; In 2.46 0.07 -2.10; Zn -1.57 -0.47 -2.85; O -1.21 1.60 -2.63; Zn 0.05 2.90 -1.77", "its_own_atoms'_wavenumbers_cm⁻¹": [287, 205, 158], "trapped_electrons'_Kohn–Sham_level_from_the_conduction_edge_eV": {"r²SCAN": -0.11, "HSE06": -0.61, "DD-PBE0": -1.29, "HISS": -1.08, "HSE06, relaxed": -0.77}, "formation_energy_eV": {"r²SCAN": 3.53, "HSE06": 3.6, "DD-PBE0": 3.29, "HISS": 3.59, "HSE06, relaxed": 3.56}, "of_which_the_images'_correction_in_r²SCAN_eV": 0.08, "to_add_for_a_free_energy_eV": {"against": "1 bar of Cl₂ and 0.2 bar of O₂"}}], "between_the_charges'_forms_in_r²SCAN_Å": {"+1 and −1": 0.2}, "levels_from_the_conduction_edge_eV": {"(+1/−1)": {"r²SCAN": 1.33, "HSE06": 1.26, "DD-PBE0": 0.95, "HISS": 1.07, "HSE06, relaxed": 1.22}}, "stablest_of_these_charges_at_the_conduction_edge,_before_any_hop": {"r²SCAN": "+1", "HSE06": "+1", "DD-PBE0": "+1", "HISS": "+1", "HSE06, relaxed": "+1"}, "those_methods_agree_on_it": true, "repeats": [{"method": "r²SCAN in VASP 6.6.1, with its usual PAW potentials (In_d, Ga_d, Zn, O and Cl), at 600 eV and at the same k-point and structures. Where a filled level lies within 0.5 eV of the conduction edge, the lower of a singlet and a triplet is taken. A charged cell's PBEsol start warns of BRMIX, as it begins from neutral atoms. The gases, the alignment, the gap and the edge are VASP's own, the last two from a run at Γ alone.", "cell's_gap_eV": 1.04, "formation_energy_by_charge_eV": {"+1": 1.03, "−1": 3.58}, "level_(+1/−1)_from_the_conduction_edge_eV": 1.28}], "notes": ["At charge +1, this is the form into which it settled while its hops were searched, 0.07 eV under the first search's lowest in r²SCAN. ", "At charge −1, in r²SCAN, the highest filled level lies over the conduction edge or within 0.3 eV of it, so in a larger cell the band may take its electrons.", "At charge −1, the film doesn't go back once the defect is undone, but in r²SCAN stays 1.17 eV over where it began.", "In r²SCAN, HSE06, DD-PBE0, HISS and relaxed HSE06 it's a shallow donor here, unless the ion can leave its site behind, and this form at −1 is at most metastable."], "note_on_the_runs": "A run of rough relaxations has up to four, with the time of all and the steps of the longest.", "run_times": ["rough r²SCAN relaxations of a search, in our DFT code, 46 runs (168 atoms): 108 to 3,228 s each on 4 vCPUs (AMD EPYC, Intel Xeon).", "relaxations with a learned potential, and not DFT (168 atoms): 6 s on one shared H100.", "r²SCAN relaxation and single point, in our DFT code, 7 runs (168 atoms): 175 to 707 s each on 8 vCPUs (AMD EPYC, Intel Xeon).", "single points in HSE06, DD-PBE0, HISS, with the search for lower states, in our DFT code, 3 runs (168 atoms): 52 to 76 s each on one H100.", "HSE06 relaxation and single point, in our DFT code, 3 runs (168 atoms): 23 to 24 s each on one H100.", "r²SCAN force constants by finite differences, in our DFT code, 4 runs (168 atoms): 202 to 292 s each on 8 vCPUs (AMD EPYC, AMD EPYC 9755).", "the molecule Cl₂ in each method, with its modes, in our DFT code (2 atoms): 215 s on 8 vCPUs (AMD EPYC 9755).", "the molecule O₂ in each method, in our DFT code (2 atoms): 43 s on one H200.", "rough r²SCAN relaxations of a search, in our DFT code (168 atoms): 57 s on 8 vCPUs (AMD EPYC).", "single points in HSE06, DD-PBE0, HISS, with the search for lower states, in our DFT code (168 atoms): 61 s on one H200.", "HSE06 relaxation and single point, in our DFT code (168 atoms): 23 s on one H200.", "single points in r²SCAN, HSE06, DD-PBE0, HISS, with the search for lower states, in our DFT code (168 atoms): 125 s on one H200.", "single points in HSE06, with the search for lower states, in our DFT code (168 atoms): 42 s on one H200."]}